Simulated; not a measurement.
{"formula": "LiNbO3", "space_group": "R3c", "property": "a dopant's or impurity's charge states, levels and formation energy", "of": {"defect": "W on Nb's site"}, "series": ["Guests on Nb's site in LiNbO3 (R3c)", "W on Nb's site in different crystals"], "results": {"r²SCAN": {"method": {"name": "r²SCAN supercell at one k-point, searched from several starting structures in PBEsol, corrected for its size, and set against HSE06's band edges, with the energies of the states that are stable or nearly so from a larger supercell of 190 atoms", "program": "VASP 6.6.1 for the supercells and the alignment of the band edges, and our DFT code for the host's permittivities, gap in HSE06 and competing phases, with our own scripts for the search, the relaxations and the size correction", "known_error": "As it's run here, against 33 measured levels of 4d and 5d metals on a site (21 in Si or Ge), this method was 0.18 eV off on average, or 14% of the gap (35% at worst), and mostly too high, where guessing mid-gap is 26% off. Any that it didn't find in the gap (5) count as at its edge. That passed our mark. The tests of the method as it's run here weren't blind: the calculation, and our rules for which values count, were refined after results on those cases had been seen, though nothing was fitted to them. Formation energies were checked only for 8 interstitial 3d metals in Si, and were 0.43 eV (16%) from measured ones on average, and mostly too low.", "formation_energies": "They are VASP's, all raised by 0.28 eV, which is our DFT code's difference from it on single points at a charge of +1, each with its own elements. That is because VASP's PAW files here are lighter. At a charge of −1 the shifted energy still lies about 0.20 eV below our DFT code's."}, "values": {"host_band_gap_in_HSE06_eV": 5.03, "stable_charges": [1, 0, -1], "further_charges_may_be_stable": true, "transition_levels": [{"charges": "+1/0", "above_valence_band_eV": 4.23, "below_conduction_band_eV": 0.8}, {"charges": "0/-1", "above_valence_band_eV": null, "below_conduction_band_eV": null}], "formation_energy_with_fermi_level_at_valence_band_top_eV": {"+1": -3.77, "0": 0.46, "-1": null}, "formation_energy_with_fermi_level_in_mid_gap_eV": -1.26, "growth_for_these_energies": {"favours_the_defect": "most", "chemical_potentials_from_elements_at_0_K_eV": {"W": 0.0, "Nb": -2.36}, "in_equilibrium_with": ["solid WO₂ from the Materials Project", "solid Li₂WO₄ from the Materials Project"]}, "unpaired_electrons": {"+1": 0, "0": 1, "-1": 2}, "capture_of_a_carrier": {"charge_before": 0, "captures": "hole", "zero_phonon_line_eV": 4.23, "relaxation_energy_eV": 0.63, "mean_phonon_energy_meV": 58, "huang_rhys_factor": 10.8, "classical_barrier_to_nonradiative_capture_eV": 5.15, "emission_peak_if_radiative_eV": 3.6, "emission_width_at_300_K_eV": 0.5}}, "bader_charges": {"method": "Bader's partition of r²SCAN's density in our DFT code, on VASP's structures and spins, in units of e. They are usually much smaller than formal charges.", "by_the_cell's_charge": {"+1": {"guest": 3.16, "atom_that_it_replaces": 2.87, "nearest_neighbours": [{"element": "O", "count": 6, "mean_charge": -1.22, "in_the_perfect_crystal": -1.26}]}, "0": {"guest": 3.03, "atom_that_it_replaces": 2.87, "nearest_neighbours": [{"element": "O", "count": 6, "mean_charge": -1.24, "in_the_perfect_crystal": -1.26}]}, "−1": {"guest": 2.87, "atom_that_it_replaces": 2.87, "nearest_neighbours": [{"element": "O", "count": 6, "mean_charge": -1.26, "in_the_perfect_crystal": -1.26}]}}}, "second_code": {"method": "Our DFT code repeated the stable states in r²SCAN as single points on VASP's structures and spins, with its own PAW files and its own energies of the elements. It then searched each for a lower electronic state, with the spin free and the atoms held. The structures, the band edges, any change in a larger supercell and any hydrogen-like estimate are taken from the first calculation, so those aren't checked.", "levels_above_valence_band": {"(+1/0)": {"VASP_eV": 4.23, "dft_eV": 4.33, "difference_as_percent_of_the_gap": 1.9}}, "formation_energy_from_the_elements_in_mid_gap": {"dft_eV": 1.1, "difference_as_percent": 33.9}, "search_by_charge": {"+1": "It found no state more than 0.05 eV lower.", "0": "It found no state more than 0.05 eV lower.", "−1": "It found no state more than 0.05 eV lower."}}, "g0w0": {"method": "Our DFT code ran G₀W₀ from r²SCAN, without spin–orbit coupling, on the host's own cell, with a k-mesh of 3×3×3, and on the defect's closed shells, with the supercell's 80 sites and one k-point. A closed shell's quasiparticle gives the level with the atoms held, and our own code corrects that for the cell's size, taking its charge as a point. VASP's energy of the relaxation that follows is added where an electron leaves, and subtracted where one arrives. A level that takes several electrons at once is the mean of its steps. These levels weren't converged in the cell's size or checked against measurements, and a d or f level can depend strongly on the functional from which G₀W₀ starts.", "host's_gap_eV": 5.3, "levels": {"(+1/0)": {"r²SCAN's_level_as_percent_of_HSE06's_gap": 84, "G₀W₀'s_level_above_its_valence_band_eV": 4.52, "as_percent_of_its_gap": 85, "steps": [{"from_charge": 1, "to_charge": 0, "G₀W₀'s_level_with_the_atoms_held_eV": 5.03, "r²SCAN's_relaxation_energy_eV": 0.54, "change_in_a_larger_supercell_eV": 0.03}]}}}}, "HSE06": {"method": {"name": "HSE06 supercell at one k-point, with the atoms relaxed from where r²SCAN left them after a search in PBEsol, and corrected for its size, with r²SCAN's changes of energy in a larger supercell of 190 atoms", "program": "Our DFT code, after the semilocal runs in VASP 6.6.1, with our own scripts for the search, the relaxations and the size correction", "known_error": "As it's run here, against 33 measured levels of 4d and 5d metals on a site (21 in Si or Ge), this method was 0.12 eV off on average, or 10% of the gap (32% at worst), and mostly too high, where guessing mid-gap is 26% off. Any that it didn't find in the gap (6) count as at its edge. That passed our mark. The tests of the method as it's run here weren't blind: the calculation, and our rules for which values count, were refined after results on those cases had been seen, though nothing was fitted to them."}, "values": {"host_band_gap_eV": 5.13, "stable_charges": null, "transition_levels": [{"charges": "+1/0", "above_valence_band_eV": 4.34, "below_conduction_band_eV": 0.79}, {"charges": "0/-1", "above_valence_band_eV": 4.51, "below_conduction_band_eV": 0.62}, {"charges": "-1/-2", "above_valence_band_eV": null, "below_conduction_band_eV": null}], "capture_of_a_carrier": {"charge_before": 0, "captures": "hole", "zero_phonon_line_eV": 4.34, "relaxation_energy_eV": 1.03, "mean_phonon_energy_meV": 85, "huang_rhys_factor": 12.1, "classical_barrier_to_nonradiative_capture_eV": 2.67, "emission_peak_if_radiative_eV": 3.31, "emission_width_at_300_K_eV": 0.72}}}, "DD-RSH-CAM": {"method": {"name": "DD-RSH-CAM supercell at one k-point, with the atoms relaxed from where r²SCAN left them after a search in PBEsol, and corrected for its size, with r²SCAN's changes of energy in a larger supercell of 190 atoms", "program": "Our DFT code, after the semilocal runs in VASP 6.6.1, with our own scripts for the search, the relaxations and the size correction", "known_error": "As it's run here, against 31 measured levels of 4d and 5d metals on a site (21 in Si or Ge), this method was 0.17 eV off on average, or 13% of the gap (32% at worst), and mostly too high, where guessing mid-gap is 25% off. Any that it didn't find in the gap (6) count as at its edge. That passed our mark. It gave no value for 2 more. The tests of the method as it's run here weren't blind: the calculation, and our rules for which values count, were refined after results on those cases had been seen, though nothing was fitted to them."}, "values": {"host_band_gap_eV": 6.19, "stable_charges": [1, 0, -1, -2], "transition_levels": [{"charges": "+1/0", "above_valence_band_eV": 4.91, "below_conduction_band_eV": 1.28}, {"charges": "0/-1", "above_valence_band_eV": 5.11, "below_conduction_band_eV": 1.08}, {"charges": "-1/-2", "above_valence_band_eV": 5.74, "below_conduction_band_eV": 0.45}], "capture_of_a_carrier": {"charge_before": 0, "captures": "hole", "zero_phonon_line_eV": 4.91, "relaxation_energy_eV": 1.22, "mean_phonon_energy_meV": 89, "huang_rhys_factor": 13.6, "classical_barrier_to_nonradiative_capture_eV": 2.81, "emission_peak_if_radiative_eV": 3.7, "emission_width_at_300_K_eV": 0.8}}}}, "formation_energy_from_the_elements_in_mid_gap": {"about": "The guest comes from its element at 0 K, and any atom that it replaces returns to its own, so no compound limits their chemical potentials. The Fermi level is in the middle of HSE06's gap, and each method has its own lowest charge there. The elements have r²SCAN's structures and magnetic orders in each method, but for weak moments and moves worth under 0.05 eV, and any change that r²SCAN found in a larger supercell is added in each. Unless it's noted otherwise, the r²SCAN and rev-vdW-DF2 values are VASP's, shifted by our DFT code's difference from it on single points in r²SCAN. The HSE06 value comes from the same code and supercells as its levels, with no dispersion forces. The rev-vdW-DF2 value comes from single points in VASP on r²SCAN's structures and spins, at each charge within 0.5 eV of the lowest in r²SCAN. HSE06's and rev-vdW-DF2's formation energies haven't been checked against measurements. HSE06's value rests on elemental Nb and W, and a hybrid is poorly suited to a metal with partly filled d bands. The shift of VASP's values is 0.28 eV upwards.", "r²SCAN": {"program": "VASP, shifted towards our DFT code", "charge": 1, "energy_eV": 1.1}, "HSE06": {"program": "our DFT code", "charge": 1, "energy_eV": 1.35, "by_charge_with_fermi_level_at_valence_band_top_eV": {"+1": -1.21, "0": 3.12, "−1": 7.64}}, "rev-vdW-DF2": {"program": "VASP, shifted towards our DFT code", "charge": 1, "energy_eV": 1.08}, "agreement": {"on_the_sign": "they agree", "spread_eV": 0.27, "spread_as_percent_of_the_mean_size": 23}}, "explaining_quantities": {"about": "These are for the first supercell, and the charges that came out stable, except those whose energy is only an estimate. Each functional relaxes from the last one's structure, and stops once it's predicted to gain under 8 meV more (16 in r²SCAN, after its first step), so distances may be a few hundredths of an Å off its own minimum, or still the last one's. One k-point can split bonds that should be equal, by as much as 6% for a soft centre in a narrow gap, and so a splitting of that size doesn't show a real distortion. A guest's move off its site may be false too. Orbitals are Kohn–Sham ones at the supercell's one k-point, which misses the band edges, and count from that functional's own valence-band top with no correction for the cell's charge, so they aren't transition levels. The nearest atoms needn't all be bonded.", "host_band_edges_on_r²SCAN's_structure_with_the_mean_potentials_aligned": {"r²SCAN": {"valence_band_top_eV": 0.0, "conduction_band_bottom_eV": 3.94}, "HSE06": {"valence_band_top_eV": -0.71, "conduction_band_bottom_eV": 4.32}}, "host_static_permittivity_in_r²SCAN_principal_values": [24.3, 39.6, 39.6], "r²SCAN": {"moments_and_shares": "within VASP's atomic spheres", "nearest_atoms_of_the_replaced_atom_Å": {"O": [1.9, 1.9, 1.9, 2.13, 2.13, 2.14]}, "by_charge": {"+1": {"nearest_atoms_Å": {"O": [1.81, 1.81, 1.82, 2.04, 2.05, 2.05]}, "guest_off_its_site_Å": 0.03, "largest_move_of_a_host_atom_Å": 0.1, "the_cell's_moment_μB": 0, "highest_filled_orbital": {"eV": -0.06, "percent_on_the_guest": 0}, "lowest_empty_orbital": {"eV": 3.76, "percent_on_the_guest": 29}}, "0": {"nearest_atoms_Å": {"O": [1.82, 1.89, 1.89, 1.99, 2.0, 2.06]}, "guest_off_its_site_Å": 0.09, "largest_move_of_a_host_atom_Å": 0.13, "the_cell's_moment_μB": 1, "moment_on_the_guest_μB": 0.37, "highest_filled_orbital": {"eV": 3.26, "percent_on_the_guest": 32}, "lowest_empty_orbital": {"eV": 3.68, "percent_on_the_guest": 16}}, "-1": {"is_settled": false, "nearest_atoms_Å": {"O": [1.89, 1.92, 1.93, 1.99, 2.0, 2.02]}, "guest_off_its_site_Å": 0.11, "largest_move_of_a_host_atom_Å": 0.14, "the_cell's_moment_μB": 2, "moment_on_the_guest_μB": 0.8, "highest_filled_orbital": {"eV": 3.41, "percent_on_the_guest": 44}, "lowest_empty_orbital": {"eV": 3.72, "percent_on_the_guest": 12}}}}, "HSE06": {"moments_and_shares": "Hirshfeld's and Voronoi's, in our DFT code", "nearest_atoms_of_the_replaced_atom_Å": {"O": [1.86, 1.87, 1.87, 2.13, 2.13, 2.14]}, "by_charge": {"+1": {"is_settled": false, "nearest_atoms_Å": {"O": [1.81, 1.81, 1.81, 2.06, 2.06, 2.06]}, "guest_off_its_site_Å": 0.04, "largest_move_of_a_host_atom_Å": 0.08, "the_cell's_moment_μB": 0, "highest_filled_orbital": {"eV": -0.06, "percent_on_the_guest": 0}, "lowest_empty_orbital": {"eV": 5.01, "percent_on_the_guest": 26}}, "0": {"is_settled": false, "nearest_atoms_Å": {"O": [1.8, 1.92, 1.93, 2.03, 2.05, 2.05]}, "guest_off_its_site_Å": 0.1, "largest_move_of_a_host_atom_Å": 0.1, "the_cell's_moment_μB": 1, "moment_on_the_guest_μB": 0.64, "highest_filled_orbital": {"eV": 3.51, "percent_on_the_guest": 48}, "lowest_empty_orbital": {"eV": 5.06, "percent_on_the_guest": 9}}, "-1": {"is_settled": false, "nearest_atoms_Å": {"O": [1.93, 1.94, 2.02, 2.03, 2.04, 2.05]}, "guest_off_its_site_Å": 0.13, "largest_move_of_a_host_atom_Å": 0.14, "the_cell's_moment_μB": 2, "moment_on_the_guest_μB": 1.25, "highest_filled_orbital": {"eV": 3.7, "percent_on_the_guest": 50}, "lowest_empty_orbital": {"eV": 5.08, "percent_on_the_guest": 6}}, "-2": {"is_settled": false, "nearest_atoms_Å": {"O": [1.93, 1.94, 1.97, 2.0, 2.02, 2.05]}, "guest_off_its_site_Å": 0.14, "largest_move_of_a_host_atom_Å": 0.15, "the_cell's_moment_μB": 1, "moment_on_the_guest_μB": 1.02, "highest_filled_orbital": {"eV": 4.33, "percent_on_the_guest": 6}, "lowest_empty_orbital": {"eV": 5.13, "percent_on_the_guest": 9}}}}, "DD-RSH-CAM": {"moments_and_shares": "Hirshfeld's and Voronoi's, in our DFT code", "nearest_atoms_of_the_replaced_atom_Å": {"O": [1.85, 1.86, 1.86, 2.13, 2.13, 2.13]}, "by_charge": {"+1": {"nearest_atoms_Å": {"O": [1.8, 1.8, 1.8, 2.05, 2.05, 2.06]}, "guest_off_its_site_Å": 0.04, "largest_move_of_a_host_atom_Å": 0.08, "the_cell's_moment_μB": 0, "highest_filled_orbital": {"eV": -0.05, "percent_on_the_guest": 0}, "lowest_empty_orbital": {"eV": 6.07, "percent_on_the_guest": 25}}, "0": {"nearest_atoms_Å": {"O": [1.79, 1.93, 1.93, 2.04, 2.04, 2.06]}, "guest_off_its_site_Å": 0.09, "largest_move_of_a_host_atom_Å": 0.09, "the_cell's_moment_μB": 1, "moment_on_the_guest_μB": 0.71, "highest_filled_orbital": {"eV": 3.48, "percent_on_the_guest": 52}, "lowest_empty_orbital": {"eV": 6.17, "percent_on_the_guest": 21}}, "-1": {"nearest_atoms_Å": {"O": [1.94, 1.94, 2.04, 2.04, 2.06, 2.06]}, "guest_off_its_site_Å": 0.13, "largest_move_of_a_host_atom_Å": 0.13, "the_cell's_moment_μB": 2, "moment_on_the_guest_μB": 1.41, "highest_filled_orbital": {"eV": 3.71, "percent_on_the_guest": 55}, "lowest_empty_orbital": {"eV": 6.19, "percent_on_the_guest": 18}}, "-2": {"nearest_atoms_Å": {"O": [1.95, 1.95, 1.99, 2.01, 2.05, 2.05]}, "guest_off_its_site_Å": 0.14, "largest_move_of_a_host_atom_Å": 0.15, "the_cell's_moment_μB": 1, "moment_on_the_guest_μB": 1.28, "highest_filled_orbital": {"eV": 4.79, "percent_on_the_guest": 4}, "lowest_empty_orbital": {"eV": 6.2, "percent_on_the_guest": 6}}}}}, "structure": {"host": {"relaxed_in": "r²SCAN", "relaxed_by": "our DFT code", "cell": {"a": 5.138, "c": 13.884}, "sites": [["Li", "6a", 0, 0, 0], ["Nb", "6a", 0, 0, 0.2181], ["O", "18b", 0.0448, 0.3435, 0.2812]], "starting_structure": "a measured one from the Crystallography Open Database"}, "defect_in_r²SCAN": {"supercell_vectors_Å": [[-5.138, -8.899, 0.0], [-10.275, 0.0, 0.0], [-5.138, -2.966, -9.256]], "the_16_nearest_atoms_from_the_guest_by_charge_Å": {"+1": [["O", -0.65, 1.45, 0.87], ["O", -0.93, -1.29, 0.87], ["O", 1.58, -0.16, 0.89], ["O", 0.89, 1.24, -1.36], ["O", -1.53, 0.14, -1.35], ["O", 0.65, -1.4, -1.35], ["Li", 0.01, 0.0, -3.02], ["Li", 0.02, 2.97, -0.68], ["Li", -2.58, -1.48, -0.68], ["Li", 2.58, -1.52, -0.68], ["Li", 0.01, -2.97, 1.65], ["Li", -2.58, 1.48, 1.65], ["Li", 2.57, 1.5, 1.66], ["O", 1.56, 3.09, 0.9], ["O", 1.9, -2.9, 0.9], ["O", -3.46, -0.19, 0.92]], "0": [["O", 1.55, -0.19, 0.94], ["O", -0.7, 1.47, 0.95], ["O", -1.03, -1.25, 0.98], ["O", 0.84, 1.25, -1.31], ["O", 0.55, -1.45, -1.26], ["O", -1.58, 0.13, -1.31], ["Li", -0.03, -0.02, -2.98], ["Li", -0.02, 2.95, -0.62], ["Li", 2.52, -1.54, -0.64], ["Li", -2.6, -1.5, -0.62], ["Li", 2.52, 1.5, 1.7], ["Li", -0.04, -2.96, 1.68], ["Li", -2.6, 1.45, 1.69], ["O", 1.84, -2.91, 0.95], ["O", 1.52, 3.11, 0.97], ["O", -3.53, -0.19, 0.96]], "-1, not settled": [["O", -0.66, 1.48, 0.98], ["O", 1.62, -0.22, 0.99], ["O", -0.97, -1.29, 1.06], ["O", 0.59, -1.45, -1.23], ["O", 0.96, 1.25, -1.24], ["O", -1.55, 0.14, -1.28], ["Li", 0.01, -0.02, -2.95], ["Li", 0.03, 2.94, -0.6], ["Li", 2.55, -1.5, -0.6], ["Li", -2.57, -1.49, -0.6], ["Li", -2.56, 1.44, 1.7], ["Li", 2.55, 1.48, 1.7], ["Li", 0.01, -2.95, 1.73], ["O", 1.88, -2.93, 0.99], ["O", 1.57, 3.11, 1.0], ["O", -3.49, -0.19, 0.99]]}}}, "notes": {"on all the methods": ["Charges from +1 to −3 were calculated, in a supercell of 80 atoms whose images lie 10.3 Å apart. There, at one mean-value k-point, away from Γ, VASP relaxed 54 defect structures with PBEsol, and then, with r²SCAN, the best at each charge that the defect held. A relaxation stops, often at its first step in the second functional, once it is predicted to gain under 4 meV more in the first or 8 meV in the second (16 after its first step), and that gain is counted. One that runs out of steps may have up to 50 meV left. The size correction (after Kumagai and Oba) uses a static permittivity of 24 to 40 by axis. Of the structures in PBEsol, 32 began from random distortions, at charges of +1, 0, −1 and −2. Where PBEsol left other forms near the best there, the lowest few were relaxed in r²SCAN too. That stage found no clearly lower state that is counted.", "Only the nearest neighbours are listed, so longer bonds may be left out.", "Every value leaves out spin–orbit coupling, which in r²SCAN narrows the host's gap by 0.04 eV (1%). It is strong in the 5d shell of W, so any level or spin that involves that shell is less sure.", "The host was relaxed with its symmetry kept. On a coarser k-mesh that both codes took, VASP's gap with the supercell's PAW files differs from our DFT code's in HSE06 by −0.108 eV (−2.2%), and in DD-RSH-CAM by −0.125 eV (−2.1%). The conduction-band bottom is set by our DFT code's gap, so depths below it from VASP's cells would change by as much against VASP's own.", "DD-RSH-CAM's share of exact exchange comes from the electronic permittivity in r²SCAN, and wasn't made self-consistent. Fitted to the screening in the random-phase approximation on r²SCAN's bands, its inverse range is 1.40 Å⁻¹.", "The search can still miss a lower structure. In 91 settled defects of a random sample, twelve further random starting structures at each charge that they held lowered the least energy at some Fermi level by over 0.1 eV in 11, in r²SCAN's first supercell. The median of those falls was 0.4 eV (17% of the gap), and the largest 1.9 eV. Counting unstable charges too, 27 of 424 states fell by over 0.1 eV. This record's values include no such further random structures.", "To scale any error here, 0.1 eV is 2% of this crystal's gap in HSE06. The tests and other runs of ours that the methods' notes cite mostly used earlier builds of the programs."], "on r²SCAN": ["Aligned by the mean electrostatic potential, HSE06's valence-band top lies 0.71 eV below r²SCAN's, and its conduction-band bottom 0.38 eV above r²SCAN's, whose gap is 3.94 eV with the supercell's settings. Unless it is said below, a deep level stays put while those edges move, so its depth changes by that edge's shift.", "With r²SCAN, VASP also relaxed the states that are stable or nearly so in a larger supercell, of 190 atoms whose images lie 13.7 Å apart, and corrected them likewise. That changed their energies by +0.01 eV at +1, +0.04 eV at 0, +0.04 eV at −1 and +0.16 eV at −2. The results include those changes, while the structures and the relaxation that follows a capture are the first cell's. Any other charge takes the change of the nearest one that was repeated. Counting from the valence-band top, the first cell alone gave (+1/0) at 4.20 eV; (0/−1) at 4.33 eV; (−1/−2) at 4.81 eV. Not all of that is settled.", "Where one more hole or electron leaves the structure and the other spins much as they were, the number of such carriers that are taken to move with their band edge grows by at most one, and beyond the stable charges it doesn't fall. ", "It isn't clear whether one of its orbitals shifts with a band edge from r²SCAN to HSE06, which leaves its acceptor level (between 4.33 and 4.71 eV above the valence-band top) unsettled.", "At a charge of +1, it has 6 O at 1.81 to 2.05 Å, where Nb had 6 O at 1.88 to 2.14 Å. At a charge of 0, with one unpaired electron and 33% of the atoms' spin on one W, it has 6 O at 1.82 to 2.06 Å, where Nb had 6 O at 1.88 to 2.14 Å. At a charge of −1, with two unpaired electrons and 37% of the atoms' spin on one W, it has 6 O at 1.89 to 2.02 Å, where Nb had 6 O at 1.88 to 2.14 Å.", "At a charge of 0 the defect can capture a hole from the valence-band top, which frees 4.23 eV. The atoms then move, by 1.9 amu^½ Å in mass-weighted distance, and give 0.63 eV to phonons, so the emission peaks at 3.60 eV. Of that relaxation, 0.29 eV is the correction for the cell's size, mostly for the ions' polarisation beyond it. The motion and its forces are only those within the cell. By the forces that set off that motion, the phonons' mean energy is 58 meV, and so the Huang–Rhys factor is 11. That makes the band 0.45 eV wide at half its height in the cold, and 0.50 eV at 300 K. The two states' parabolas cross 5.2 eV up, which is the classical barrier to capture without light. Any error in HSE06's gap passes into these energies. Stiff modes rule the phonons' mean energy, so the Huang–Rhys factor is a lower bound. This isn't the light of a transition within W's own d or f shells, which wasn't calculated. The hole is taken from its band's edge, though by this method it first traps itself in this crystal, by 0.74 eV, which would lower the zero-phonon line by as much. In our tests of an earlier version of this method in GaN, emission peaks were 0.15 to 0.9 eV too low, or 4 to 26% of its gap.", "Where W has a partly filled d or f shell, its levels are less sure, since r²SCAN misplaces such a shell.", "These further numbers aren't settled. A state at a charge of −2 isn't counted, since a carrier is too loosely held for this method to be trusted on its energy. If it is counted, then by r²SCAN's own states, at +1, 0, −1 and −2, (−1/−2) lies 0.11 eV below the conduction-band bottom. A carrier in a wide orbital is counted from its band edge there, and moves with it from r²SCAN to HSE06. The energy of so spread an electron depends on the cell. At its one k-point, the perfect crystal's lowest empty level lies 0.00 eV above the conduction-band bottom.", "These numbers aren't settled, and are only for information. With the Fermi level at the valence-band top, the formation energy came out at 4.79 eV at a charge of −1. Counted from the valence-band top, the runs put the level (0/−1) at 4.33 eV.", "O₂ is taken as no richer than at 1000 K and 1 bar, and all else is at 0 K. With the Fermi level less than 3.77 eV above the valence-band top its energy is below zero, so it would form until it had pushed the Fermi level back.", "In such a compound of Nb, HSE06's gap may be too wide as well as too narrow, and the levels' depths err with it. The edges' error also passes into the formation energies of charged states, and of those with a shallow or localised carrier.", "The chemical potentials rest on energies at 0 K in r²SCAN, by our DFT code, of the elements, the host and any competing phases, each relaxed within its symmetry and searched for lower magnetic states in small cells. Those phases were picked from lists of known and predicted crystals by earlier calculations and learned potentials' estimates, so one may have been missed. Unmeasured cells that seem to be only the host with a little of the guest weren't counted.", "The formation energy depends only on the difference between the two chemical potentials, and other pairs may give the same."], "on HSE06": ["Our DFT code then relaxed the perfect cell and four of the defect's structures in HSE06, on the same lattice. The perfect cell's atoms moved by up to 0.06 Å, which gained 0.96 eV, and the defect's structures were given the same moves beforehand. The valence-band top and the gap of 5.13 eV are HSE06's by our DFT code for the crystal's own cell, whose atoms were relaxed likewise, but on a k-mesh and with its symmetry kept. That widened the gap by 0.10 eV.", "A carrier is widely spread in the hybrid. Such an electron's level is less sure, and for interstitial 3d metals in Si has come out too shallow. The levels beside a charge of −2 aren't settled.", "At each structure's end our DFT code searched for a lower electronic state, with the net spin free. The atoms were held in that search, so it can miss a state that is lower only once they have moved. For the states that count it found none more than 0.03 eV lower.", "With r²SCAN, VASP also relaxed the states that are stable or nearly so in a larger supercell, of 190 atoms whose images lie 13.7 Å apart, and corrected them likewise. That changed their energies by +0.01 eV at +1, +0.04 eV at 0, +0.04 eV at −1 and +0.16 eV at −2. HSE06 wasn't run in that cell, and its energies at those charges are given the same changes. Any other charge takes the change of the nearest one that was repeated.", "As the Fermi level rises through the gap, the defect's charge seems to go from +1 to 0, then −1, then −2. (+1/0) lies 4.34 eV above the valence-band top and 0.79 eV below the conduction-band bottom. (0/−1) lies 4.51 eV above the valence-band top and 0.62 eV below the conduction-band bottom. (−1/−2) isn't settled, and came out 4.91 eV above the valence-band top and 0.22 eV below the conduction-band bottom.", "Counting from the valence-band top, the study from r²SCAN's energies, in HSE06's gap of 5.03 eV on r²SCAN's structure, has (+1/0) at 4.23 eV; (0/−1) at 4.33 eV. Not all of that study's levels are settled.", "At a charge of +1, it has 6 O at 1.81 to 2.06 Å, where Nb had 6 O at 1.84 to 2.14 Å. At a charge of 0, with one unpaired electron and 63% of the atoms' spin on one W, it has 6 O at 1.80 to 2.05 Å, where Nb had 6 O at 1.84 to 2.14 Å. At a charge of −1, with two unpaired electrons and 63% of the atoms' spin on one W, it has 6 O at 1.93 to 2.05 Å, where Nb had 6 O at 1.84 to 2.14 Å. At a charge of −2, with one unpaired electron and 58% of the atoms' spin on one W, it has 6 O at 1.93 to 2.05 Å, where Nb had 6 O at 1.84 to 2.14 Å.", "The defect's own relaxation in HSE06 gained 0.07 eV at +1, 0.20 eV at 0, 0.25 eV at −1 and 0.22 eV at −2. At a charge of −2 a carrier has a wide orbital, which in so small a cell gains up to 0.15 eV too much by exchange with itself, so it may be bound that much less.", "At a charge of 0 the defect can capture a hole from the valence-band top, which frees 4.34 eV. The atoms then move, by 2.0 amu^½ Å in mass-weighted distance, and give 1.03 eV to phonons, so the emission peaks at 3.31 eV. Of that relaxation, 0.37 eV is the correction for the cell's size, mostly for the ions' polarisation beyond it. The motion and its forces are only those within the cell. By the forces that set off that motion, the phonons' mean energy is 85 meV, and so the Huang–Rhys factor is 12. That makes the band 0.69 eV wide at half its height in the cold, and 0.72 eV at 300 K. The two states' parabolas cross 2.7 eV up, which is the classical barrier to capture without light. Any error in HSE06's gap passes into these energies. Stiff modes rule the phonons' mean energy, so the Huang–Rhys factor is a lower bound. This isn't the light of a transition within W's own d or f shells, which wasn't calculated. This hybrid's light, as it's calculated here, wasn't checked against measurement.", "Where W has a partly filled d or f shell, its levels are less sure, since its starting structures and spins come from semilocal functionals, and a hybrid too can misplace such a shell. That near the conduction-band bottom, and at so high a charge, (−1/−2) may not lie in the gap at all, given the error of the correction for the cell's size.", "The charge 0 is stable by only 0.08 eV, which is within this method's error, so it may not be stable at all. In such a compound of Nb, HSE06's gap may be too wide as well as too narrow, and the levels' depths err with it."], "on DD-RSH-CAM": ["Our DFT code then relaxed the perfect cell and four of the defect's structures in DD-RSH-CAM, on the same lattice. The perfect cell's atoms moved by up to 0.08 Å, which gained 1.75 eV, and the defect's structures were given the same moves beforehand. The valence-band top and the gap of 6.19 eV are DD-RSH-CAM's by our DFT code for the crystal's own cell, whose atoms were relaxed likewise, but on a k-mesh and with its symmetry kept. That widened the gap by 0.16 eV. DD-RSH-CAM's share of exact exchange falls from 100% at short range to 20% at long range, which is the inverse of the crystal's electronic permittivity, and is half way between at 0.3 Å. Where a band edge is made of d levels whose shell isn't full, DD-RSH-CAM's gap can be far too wide: by 1 to 3 eV in the monoxides from MnO to NiO (Liu et al., 2020, J. Phys.: Condens. Matter 32, 015502). In our tests it is 0.7 eV too wide in TiO₂, whose shell is empty, and in LiCoO₂, whose cobalt has no moment, it is 6.5 eV where HSE06 gives 4.2.", "At each structure's end our DFT code searched for a lower electronic state, with the net spin free. The atoms were held in that search, so it can miss a state that is lower only once they have moved. For the states that count it found none more than 0.03 eV lower.", "With r²SCAN, VASP also relaxed the states that are stable or nearly so in a larger supercell, of 190 atoms whose images lie 13.7 Å apart, and corrected them likewise. That changed their energies by +0.01 eV at +1, +0.04 eV at 0, +0.04 eV at −1 and +0.16 eV at −2. DD-RSH-CAM wasn't run in that cell, and its energies at those charges are given the same changes. Any other charge takes the change of the nearest one that was repeated.", "As the Fermi level rises through the gap, the defect's charge goes from +1 to 0, then −1, then −2. (+1/0) lies 4.91 eV above the valence-band top and 1.28 eV below the conduction-band bottom. (0/−1) lies 5.11 eV above the valence-band top and 1.08 eV below the conduction-band bottom. (−1/−2) lies 5.74 eV above the valence-band top and 0.45 eV below the conduction-band bottom.", "Counting from the valence-band top, the study from r²SCAN's energies, in HSE06's gap of 5.0 eV, has (+1/0) at 4.23 eV; (0/−1) at 4.33 eV. That puts (+1/0) 0.80 eV and (0/−1) 0.70 eV below HSE06's conduction-band bottom. Not all of that study's levels are settled.", "At a charge of +1, it has 6 O at 1.80 to 2.06 Å, where Nb had 6 O at 1.83 to 2.13 Å. At a charge of 0, with one unpaired electron and 67% of the atoms' spin on one W, it has 6 O at 1.79 to 2.06 Å, where Nb had 6 O at 1.83 to 2.13 Å. At a charge of −1, with two unpaired electrons and 70% of the atoms' spin on one W, it has 6 O at 1.94 to 2.06 Å, where Nb had 6 O at 1.83 to 2.13 Å. At a charge of −2, with one unpaired electron and 56% of the atoms' spin on one W, it has 6 O at 1.95 to 2.05 Å, where Nb had 6 O at 1.83 to 2.13 Å.", "The defect's own relaxation in DD-RSH-CAM gained 0.07 eV at +1, 0.34 eV at 0, 0.47 eV at −1 and 0.43 eV at −2.", "At a charge of 0 the defect can capture a hole from the valence-band top, which frees 4.91 eV. The atoms then move, by 2.0 amu^½ Å in mass-weighted distance, and give 1.22 eV to phonons, so the emission peaks at 3.70 eV. Of that relaxation, 0.39 eV is the correction for the cell's size, mostly for the ions' polarisation beyond it. The motion and its forces are only those within the cell. By the forces that set off that motion, the phonons' mean energy is 89 meV, and so the Huang–Rhys factor is 14. That makes the band 0.77 eV wide at half its height in the cold, and 0.80 eV at 300 K. The two states' parabolas cross 2.8 eV up, which is the classical barrier to capture without light. Any error in DD-RSH-CAM's gap passes into these energies. Stiff modes rule the phonons' mean energy, so the Huang–Rhys factor is a lower bound. This isn't the light of a transition within W's own d or f shells, which wasn't calculated. This hybrid's light, as it's calculated here, wasn't checked against measurement.", "Where W has a partly filled d or f shell, its levels are less sure, since its starting structures and spins come from semilocal functionals, and a hybrid too can misplace such a shell.", "The charge 0 is stable by only 0.10 eV, which is within this method's error, so it may not be stable at all. The study in r²SCAN doesn't count a charge of −2, since a carrier is too loosely held there. By that study one electron traps itself in the perfect crystal, and gains 0.37 eV. So the last electron may belong or pass to the host, and that charge may not be stable."]}, "run_times": ["HSE06 single point, with a search for lower states, in our DFT code, 2 runs (80 atoms): 99 to 359 s each on 8 vCPUs (AMD EPYC).", "HSE06 relaxation, with a search for lower states, in our DFT code, 5 runs (80 atoms): 281 to 2,660 s each on 8 vCPUs (AMD EPYC, Intel Xeon).", "HSE06 band edges of the host in our DFT code (10 atoms): 14 s on 16 vCPUs (AMD EPYC).", "HSE06 relaxation of the host's own cell in our DFT code (10 atoms): 31 s on 8 vCPUs (AMD EPYC).", "HSE06 band edges of the host in our DFT code (10 atoms): 104 s on 8 vCPUs (Intel Xeon).", "DD-RSH-CAM single point, with a search for lower states, in our DFT code, 2 runs (80 atoms): 384 to 469 s each on 8 vCPUs (AMD EPYC, Intel Xeon).", "DD-RSH-CAM relaxation, with a search for lower states, in our DFT code, 5 runs (80 atoms): 386 to 5,903 s each on 8 vCPUs (AMD EPYC, Intel Xeon).", "DD-RSH-CAM band edges of the host in our DFT code (10 atoms): 30 s on 16 vCPUs (AMD EPYC).", "DD-RSH-CAM relaxation of the host's own cell in our DFT code (10 atoms): 57 s on 8 vCPUs (AMD EPYC).", "DD-RSH-CAM band edges of the host in our DFT code (10 atoms): 84 s on 8 vCPUs (Intel Xeon).", "HSE06 single point of a reference in our DFT code, 2 runs (1 atoms): 19 to 20 s each on 8 vCPUs (AMD EPYC).", "r²SCAN single point, with a search for lower states, in our DFT code, 4 runs (80 atoms): 29 to 185 s each on 8 vCPUs (AMD EPYC, Intel Xeon).", "r²SCAN single point of a reference in our DFT code, 2 runs (1 atoms): 4 to 5 s each on 8 vCPUs (AMD EPYC).", "G₀W₀ of the host in our DFT code (10 atoms): 11 s on 16 vCPUs (AMD EPYC).", "G₀W₀ of a doped supercell in our DFT code (80 atoms): 40 s on 16 vCPUs (AMD EPYC)."]}